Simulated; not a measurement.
{"material": "amorphous Ta₀.₉Al₀.₁O₂.₄ on 4H-SiC", "family": "amorphous insulators on GaN and silicon carbide", "design": {"channel": "4H-SiC", "host": "Ta", "guest": "Al", "share": 0.1, "nitrogen": 0}, "what": "one cell of amorphous Ta₀.₉Al₀.₁O₂.₄", "formula": "Al3Ta27O72", "method": "Quenched from the melt with the learned potential PET-MAD, which also gave the vibrations, and relaxed with its cell in r²SCAN (our DFT code). The gap with vibrations is from one snapshot, so its difference from the gap at rest is noisy. A gap is at Γ. It passes over one filled level for every 20 anions, and up to as many empty ones that are spread over fewer than ten atoms. The optical permittivity is from r²SCAN in VASP.", "check_against_measurements": {"summary": "Barriers for holes were compared with 18 photoemission values from three groups, mostly of simple oxides on GaN. A change of insulator within one group's values was 0.63 eV off, against 1.03 eV for predicting no change, but among the metal oxides alone it was hardly better than predicting no change. Barriers for electrons failed the same check (1.6 eV off, no better than no change), and oxynitrides, the interface's own dipole and the other properties are unchecked.", "properties": {"barrier for holes": {"bar": "missed, with an error in a change of 0.63 eV, where 0.5 was allowed and predicting no change gives 1.03", "least_change_taken_as_resolved": "0.65 eV"}}, "failed": {"barrier for electrons": "an error in a change of 1.63 eV, against a bar of 0.50 and 1.60 for predicting no change"}}, "caveats": ["The hybrid's gaps of these glasses can miss those of real films by about 2 eV either way. Silica's is 9.9 eV against a measured 8.9 (Afanas'ev and Stesmans, 2000), and MgO's barriers on GaN are 2.3 eV for holes and 0.1 for electrons, against a measured 1.2 and 2.8 (Supardan and colleagues, 2019)."], "caution": "Some of these results are doubtful; see the notes after them.", "quench_ps": 14.4, "partly_crystallised": false, "density_g_cm3": 6.417, "optical_permittivity_zz": 3.776, "gap_ev": {"r2scan": 3.922, "hse06": 4.975, "dielectric_dependent_pbe0": 5.878, "dielectric_dependent_pbe0_with_vibrations": 5.748}, "cations": {"Al": {"anions_around": 4.0, "median_bond_angstrom": 1.746}, "Ta": {"anions_around": 5.407, "median_bond_angstrom": 1.944}}, "largest_force_left_ev_angstrom": 0.048, "structure_from_learned_potential": {"lattice_angstrom": [[11.626, 0.0, 0.0], [0.0, 11.626, 0.0], [0.0, 0.0, 11.626]], "sites_fractional": [["O", 0.1323, 0.7535, 0.8557], ["O", 0.7935, 0.7416, 0.5243], ["O", 0.3454, 0.2099, 0.2584], ["O", 0.7051, 0.9487, 0.8958], ["Ta", 0.7529, 0.0285, 0.762], ["O", 0.1598, 0.3365, 0.3274], ["O", 0.5409, 0.7635, 0.0047], ["O", 0.2153, 0.5106, 0.4687], ["O", 0.7191, 0.6561, 0.2963], ["Ta", 0.0389, 0.7182, 0.7206], ["Al", 0.8246, 0.6565, 0.4007], ["Ta", 0.3804, 0.3723, 0.6878], ["O", 0.7349, 0.8763, 0.6746], ["O", 0.6867, 0.1743, 0.7513], ["Ta", 0.1047, 0.7761, 0.0118], ["O", 0.9054, 0.5537, 0.199], ["O", 0.714, 0.5212, 0.6882], ["Ta", 0.4021, 0.7463, 0.11], ["O", 0.9474, 0.121, 0.1087], ["O", 0.076, 0.5596, 0.7173], ["O", 0.5672, 0.2815, 0.9718], ["O", 0.4107, 0.5086, 0.6222], ["O", 0.1639, 0.2341, 0.0993], ["O", 0.2221, 0.0141, 0.7131], ["Ta", 0.3809, 0.0616, 0.1637], ["O", 0.0365, 0.3337, 0.5264], ["Ta", 0.9895, 0.4835, 0.0641], ["Ta", 0.7639, 0.6144, 0.1476], ["O", 0.0649, 0.2296, 0.7703], ["O", 0.5465, 0.197, 0.4008], ["O", 0.1755, 0.7021, 0.3292], ["O", 0.4147, 0.6913, 0.2564], ["O", 0.5553, 0.0817, 0.1702], ["O", 0.7584, 0.1264, 0.2831], ["Ta", 0.3824, 0.1588, 0.4185], ["Ta", 0.0461, 0.3872, 0.7512], ["O", 0.2073, 0.3699, 0.6662], ["Al", 0.6799, 0.8136, 0.9517], ["Ta", 0.3769, 0.0556, 0.7129], ["Ta", 0.6913, 0.3969, 0.0044], ["O", 0.5838, 0.6978, 0.6026], ["O", 0.8648, 0.3255, 0.3495], ["Ta", 0.4142, 0.2791, 0.9462], ["O", 0.4168, 0.0723, 0.5574], ["O", 0.8657, 0.5314, 0.4727], ["Ta", 0.7865, 0.9172, 0.5166], ["Ta", 0.0653, 0.7938, 0.411], ["Ta", 0.506, 0.6323, 0.894], ["Ta", 0.1004, 0.0855, 0.0682], ["O", 0.7519, 0.2921, 0.1165], ["O", 0.3841, 0.2033, 0.7858], ["O", 0.3645, 0.4076, 0.8455], ["O", 0.5453, 0.3427, 0.6957], ["O", 0.7621, 0.3501, 0.8652], ["O", 0.2201, 0.0226, 0.163], ["O", 0.4161, 0.9068, 0.1233], ["O", 0.4684, 0.9547, 0.7777], ["O", 0.0115, 0.6543, 0.0373], ["O", 0.2405, 0.7619, 0.0949], ["O", 0.7401, 0.3127, 0.5535], ["O", 0.2093, 0.1568, 0.4523], ["O", 0.8252, 0.5032, 0.0094], ["Ta", 0.2406, 0.3625, 0.1845], ["Ta", 0.1925, 0.3547, 0.4851], ["O", 0.3564, 0.3038, 0.5167], ["Ta", 0.305, 0.6135, 0.3657], ["O", 0.3752, 0.1345, 0.0163], ["O", 0.9673, 0.3446, 0.1406], ["O", 0.9389, 0.7352, 0.3399], ["O", 0.4249, 0.0216, 0.3341], ["O", 0.1464, 0.9347, 0.3857], ["O", 0.149, 0.4772, 0.1183], ["O", 0.4215, 0.6754, 0.7676], ["O", 0.5839, 0.4951, 0.8981], ["O", 0.0268, 0.8939, 0.7227], ["O", 0.1223, 0.0654, 0.9124], ["O", 0.3633, 0.3617, 0.0725], ["O", 0.8976, 0.3831, 0.6835], ["O", 0.9434, 0.9275, 0.4591], ["O", 0.6574, 0.7131, 0.834], ["Ta", 0.0613, 0.0521, 0.7519], ["Ta", 0.7043, 0.3435, 0.7126], ["O", 0.0425, 0.912, 0.0594], ["O", 0.0286, 0.0966, 0.5931], ["O", 0.077, 0.7368, 0.5582], ["O", 0.8999, 0.0607, 0.8069], ["Ta", 0.8737, 0.2287, 0.2114], ["O", 0.0263, 0.4277, 0.9073], ["Ta", 0.7217, 0.6808, 0.6797], ["Ta", 0.6135, 0.0759, 0.3177], ["O", 0.6706, 0.9427, 0.4047], ["Al", 0.4428, 0.6551, 0.618], ["O", 0.3903, 0.6153, 0.0075], ["O", 0.6384, 0.5151, 0.1161], ["O", 0.9891, 0.1426, 0.3288], ["O", 0.8848, 0.6986, 0.7434], ["Ta", 0.0676, 0.0687, 0.4405], ["O", 0.3702, 0.6875, 0.4908], ["O", 0.3293, 0.4769, 0.2773], ["O", 0.7645, 0.7487, 0.0579], ["Ta", 0.8782, 0.3776, 0.4992], ["O", 0.7902, 0.0571, 0.5885]]}, "structure_after_r2scan": {"lattice_angstrom": [[11.982, 0.072, -0.185], [0.072, 11.462, 0.069], [-0.185, 0.069, 11.532]], "sites_fractional": [["O", 0.1182, 0.767, 0.8587], ["O", 0.7919, 0.7433, 0.517], ["O", 0.3372, 0.2047, 0.2652], ["O", 0.7066, 0.9534, 0.8864], ["Ta", 0.7586, 0.0328, 0.7546], ["O", 0.1551, 0.3359, 0.3327], ["O", 0.5485, 0.7643, 0.0001], ["O", 0.2209, 0.5112, 0.4683], ["O", 0.7241, 0.6568, 0.285], ["Ta", 0.0307, 0.7279, 0.7194], ["Al", 0.8258, 0.6588, 0.3939], ["Ta", 0.3819, 0.3739, 0.6882], ["O", 0.7359, 0.8805, 0.6654], ["O", 0.6821, 0.1717, 0.7386], ["Ta", 0.1095, 0.7738, 0.0186], ["O", 0.908, 0.5551, 0.1956], ["O", 0.7152, 0.5237, 0.6803], ["Ta", 0.4114, 0.7416, 0.104], ["O", 0.939, 0.1136, 0.1107], ["O", 0.0785, 0.5648, 0.7229], ["O", 0.5619, 0.2909, 0.9854], ["O", 0.4124, 0.5106, 0.6184], ["O", 0.1544, 0.2245, 0.1098], ["O", 0.2122, 0.02, 0.7269], ["Ta", 0.3775, 0.0558, 0.1672], ["O", 0.0431, 0.3511, 0.5389], ["Ta", 0.9892, 0.4795, 0.0666], ["Ta", 0.7694, 0.6163, 0.1369], ["O", 0.0777, 0.2318, 0.7688], ["O", 0.5348, 0.1942, 0.4173], ["O", 0.1722, 0.7007, 0.3223], ["O", 0.4124, 0.6818, 0.2511], ["O", 0.5469, 0.0945, 0.1798], ["O", 0.7501, 0.1417, 0.2924], ["Ta", 0.3784, 0.1471, 0.4282], ["Ta", 0.0495, 0.3968, 0.7513], ["O", 0.2151, 0.3756, 0.672], ["Al", 0.6789, 0.8178, 0.9446], ["Ta", 0.3643, 0.0509, 0.7265], ["Ta", 0.6937, 0.396, 0.9991], ["O", 0.5841, 0.7005, 0.593], ["O", 0.8779, 0.3173, 0.3581], ["Ta", 0.4138, 0.2803, 0.9519], ["O", 0.4033, 0.0563, 0.5688], ["O", 0.8638, 0.5314, 0.4689], ["Ta", 0.7938, 0.921, 0.5092], ["Ta", 0.064, 0.7898, 0.4081], ["Ta", 0.5152, 0.6333, 0.8857], ["Ta", 0.0909, 0.0762, 0.0798], ["O", 0.7557, 0.2931, 0.1154], ["O", 0.3865, 0.2042, 0.7893], ["O", 0.3777, 0.4133, 0.8468], ["O", 0.544, 0.3421, 0.6887], ["O", 0.7572, 0.3403, 0.8614], ["O", 0.2248, 0.0148, 0.1644], ["O", 0.4249, 0.9041, 0.125], ["O", 0.4427, 0.9446, 0.8026], ["O", 0.0218, 0.649, 0.039], ["O", 0.2549, 0.7566, 0.0788], ["O", 0.7463, 0.3161, 0.5552], ["O", 0.2085, 0.1537, 0.459], ["O", 0.827, 0.5002, 0.0054], ["Ta", 0.237, 0.3522, 0.1916], ["Ta", 0.1934, 0.3547, 0.4907], ["O", 0.3522, 0.2983, 0.523], ["Ta", 0.3019, 0.6129, 0.3604], ["O", 0.3752, 0.1308, 0.0188], ["O", 0.9634, 0.3395, 0.1452], ["O", 0.9375, 0.7354, 0.3363], ["O", 0.4249, 0.0156, 0.3399], ["O", 0.1487, 0.93, 0.3972], ["O", 0.1433, 0.4673, 0.1215], ["O", 0.4305, 0.6823, 0.7587], ["O", 0.5943, 0.495, 0.8797], ["O", 0.0209, 0.8993, 0.7084], ["O", 0.1049, 0.0573, 0.9232], ["O", 0.3491, 0.3561, 0.0728], ["O", 0.9039, 0.3875, 0.6884], ["O", 0.947, 0.9274, 0.4552], ["O", 0.6599, 0.7174, 0.8255], ["Ta", 0.0557, 0.0633, 0.7544], ["Ta", 0.6966, 0.349, 0.7072], ["O", 0.047, 0.9019, 0.0866], ["O", 0.0235, 0.1062, 0.5907], ["O", 0.0726, 0.7298, 0.5557], ["O", 0.901, 0.0709, 0.8052], ["Ta", 0.8735, 0.2242, 0.2146], ["O", 0.0252, 0.4249, 0.9087], ["Ta", 0.7205, 0.6868, 0.6715], ["Ta", 0.611, 0.0864, 0.325], ["O", 0.6746, 0.9458, 0.4003], ["Al", 0.447, 0.6577, 0.6094], ["O", 0.4072, 0.6108, 0.9998], ["O", 0.6429, 0.5224, 0.1012], ["O", 0.9962, 0.135, 0.322], ["O", 0.8824, 0.7013, 0.7374], ["Ta", 0.0702, 0.0665, 0.4441], ["O", 0.3682, 0.6915, 0.4837], ["O", 0.3238, 0.4705, 0.2788], ["O", 0.771, 0.7535, 0.0478], ["Ta", 0.8835, 0.3784, 0.5056], ["O", 0.7991, 0.0613, 0.5823]]}, "notes_on_the_results": {"known_limit": "Against 12 measured cases on GaN and SiC, ten of this method's conduction edges were within about 0.8 eV, as often high as low. MgO's was about 3 eV too low, and that of an oxide of Al and Ti 1.5 eV too high. So a change in the barrier for electrons between insulators was no better than predicting none. "}, "run_times": ["r²SCAN and HSE06 on the channel's crystal in our DFT code (8 atoms): 8 s on 16 vCPUs (Intel Xeon).", "melt, quench and vibrations of the glass with PET-MAD, 6 runs (102 atoms): 797 to 1,451 s each on 4 vCPUs (AMD EPYC, Intel Xeon).", "r²SCAN relaxation of the glass in our DFT code, 6 runs (102 atoms): 92 to 294 s each on 16 vCPUs (AMD EPYC).", "levels of the glass in our DFT code, once with HSE06 and twice with dielectric-dependent PBE0, 6 runs (102 atoms): 207 to 438 s each on 16 vCPUs (AMD EPYC, Intel Xeon).", "melt and quench of the insulator on the channel with PET-MAD, 10 runs (275 atoms): 552 to 1,570 s each on 16 vCPUs (AMD EPYC, Intel Xeon).", "r²SCAN relaxation of the stack in our DFT code, 10 runs (371 atoms): 209 to 370 s each on 16 vCPUs (AMD EPYC, Intel Xeon)."]}